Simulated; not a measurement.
{"formula": "Sr2GeO4", "space_group": "Pnma", "property": "electric field gradients and quadrupole couplings", "method": {"name": "r²SCAN", "program": "dft", "known_error": "In our tests on 74 crystals, 83 quadrupole couplings of various elements lay typically 10% from the measured ones, and within 25% four times in five, though small ones can be far off."}, "notes": ["The gradients are for atoms at rest. Vzz is the tensor's principal value of largest size. A coupling is the size of eQVzz/h, for the isotope's tabulated quadrupole moment Q (Stone, IAEA, INDC(NDS)-0833, 2021). A site's number counts its element's sites in the structure's order.", "The remaining notes are on the crystal's structure and ground state.", "The gap in r²SCAN is typically 20 to 30% too narrow, by our tests."], "caution": "Some of these results are doubtful; see the notes after them.", "values": {"sites": {"Sr1": {"Vzz_1e21_V_per_m2": 7.07, "asymmetry": 0.85, "isotope": "87Sr", "quadrupole_coupling_size_MHz": 52.2, "highest_NQR_line_MHz": 8.16}, "Sr2": {"Vzz_1e21_V_per_m2": -6.91, "asymmetry": 0.22, "isotope": "87Sr", "quadrupole_coupling_size_MHz": 50.9, "highest_NQR_line_MHz": 8.46}, "Ge": {"Vzz_1e21_V_per_m2": 3.71, "asymmetry": 0.8, "isotope": "73Ge", "quadrupole_coupling_size_MHz": 17.6, "highest_NQR_line_MHz": 2.77}, "O1": {"Vzz_1e21_V_per_m2": 6.92, "asymmetry": 0.19, "Vzz_axis": "towards a neighbouring Ge", "isotope": "17O", "quadrupole_coupling_size_MHz": 4.29, "highest_NQR_line_MHz": 1.28}, "O2": {"Vzz_1e21_V_per_m2": 8.2, "asymmetry": 0.05, "Vzz_axis": "towards a neighbouring Ge", "isotope": "17O", "quadrupole_coupling_size_MHz": 5.08, "highest_NQR_line_MHz": 1.52}, "O3": {"Vzz_1e21_V_per_m2": 7.12, "asymmetry": 0.16, "Vzz_axis": "towards a neighbouring Ge", "isotope": "17O", "quadrupole_coupling_size_MHz": 4.41, "highest_NQR_line_MHz": 1.32}}}, "structure": {"cell": {"a": 7.181, "b": 5.753, "c": 10.102}, "sites": [["Sr", "4c", -0.0021, 0.25, 0.199], ["Sr", "4c", 0.1472, 0.25, 0.563], ["Ge", "4c", 0.2144, 0.25, 0.9216], ["O", "4c", 0.3214, 0.25, 0.0801], ["O", "4c", 0.4736, 0.25, 0.5676], ["O", "8d", 0.1971, 0.5004, 0.3452]], "relaxed_in": "r²SCAN", "starting_structure": "a guess, made by putting other elements into another crystal's structure, and relaxing or resizing it with learned potentials"}, "ground_state": {"method": "r²SCAN", "program": "dft", "energy_above_hull_meV_per_atom": 23, "magnetic_order": "none"}, "notes_on_the_results": {"notes": ["By Löwdin's projections, O1's p orbital along the axis of Vzz holds 1.56 electrons, and the two across it 1.74 each on average; O2's p orbital along the axis of Vzz holds 1.54 electrons, and the two across it 1.75 each on average; O3's p orbital along the axis of Vzz holds 1.55 electrons, and the two across it 1.74 each on average. These counts move charge from anions to cations, so they compare only between sites with like neighbours, and to about 0.03 electron. In our tests such counts followed large changes of a gradient, but not always those of about 10%.", "Where the asymmetry is near 1, Vzz's sign and axis say little.", "The remaining notes are on the crystal's structure and ground state.", "The crystal lies 23 meV per atom above another structure of this formula, one from the Materials Project in space group Pna2_1."]}, "run_times": {"this_property": ["r²SCAN single point with electric field gradients (28 atoms, 96 k-points): 11 s on 16 vCPUs (AMD EPYC).", "r²SCAN single point (28 atoms, 96 k-points): 15 s on 16 vCPUs (AMD EPYC).", "Together these used 6.9 vCPU-minutes."]}}